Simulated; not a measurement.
{"formula": "ZrRhZn", "space_group": "Cmcm", "property": "electric field gradients and quadrupole couplings", "method": {"name": "r²SCAN", "program": "dft", "known_error": "In our tests on 74 crystals, 83 quadrupole couplings of various elements lay typically 10% from the measured ones, and within 25% four times in five, though small ones can be far off."}, "notes": ["The gradients are for atoms at rest. Vzz is the tensor's principal value of largest size. A coupling is the size of eQVzz/h, for the isotope's tabulated quadrupole moment Q (Stone, IAEA, INDC(NDS)-0833, 2021)."], "caution": "Some of these results are doubtful; see the notes after them.", "values": {"sites": {"Zr": {"Vzz_1e21_V_per_m2": 5.2, "asymmetry": 0.28, "isotope": "91Zr", "quadrupole_coupling_size_MHz": 22.1, "highest_NQR_line_MHz": 6.54}, "Rh": {"Vzz_1e21_V_per_m2": 1.24, "asymmetry": 0.69}, "Zn": {"Vzz_1e21_V_per_m2": 7.89, "asymmetry": 0.43, "Vzz_axis": "at 53° to its shortest bond (to Zn)", "isotope": "67Zn", "quadrupole_coupling_size_MHz": 23.3, "highest_NQR_line_MHz": 6.75}}}, "structure": {"cell": {"a": 4.224, "b": 9.14, "c": 5.219}, "sites": [["Zr", "4c", 0, 0.2897, 0.25], ["Rh", "4c", 0, 0.5992, 0.25], ["Zn", "4a", 0, 0, 0]], "relaxed_in": "r²SCAN", "starting_structure": "a calculated one, made by putting other elements into a structure from the Materials Project or the Crystallography Open Database and relaxing it with the learned potential PET-OMat"}, "ground_state": {"method": "r²SCAN", "program": "dft", "energy_above_hull_meV_per_atom": 0, "magnetic_order": "none"}, "notes_on_the_results": {"notes": ["At Zr and Rh, a coarser mesh of k-points may change the gradient by up to a quarter, or by 0.04 × 10²¹ V/m² where it is small."]}, "run_times": {"this_property": ["r²SCAN single point with electric field gradients (6 atoms, 3,840 k-points): 20 s on 16 vCPUs (AMD EPYC).", "r²SCAN single point with electric field gradients (6 atoms, 1,764 k-points): 33 s on 4 vCPUs (AMD EPYC).", "Together these used 7.5 vCPU-minutes."]}}